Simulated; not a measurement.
{"formula": "Ru", "space_group": "P6_3/mmc", "property": "relaxed structure and ground state", "method": {"name": "HSEsol", "program": "dft", "in_general": "The crystal is relaxed with density functional theory in a plane-wave PAW code, using HSEsol, a hybrid of PBEsol with a quarter of exact exchange at short range, with spin. DFT starts from a learned potential's guess (PET-MAD or PET-OMat) where that lies near the starting structure, and from the starting structure too where the guess goes far. A few collinear magnetic orders are tried wherever a moment survives, and the relaxation keeps the starting symmetry unless such an order lowers it. All this is at 0 K, for perfectly ordered crystals, without zero-point energy, spin–orbit coupling, a Hubbard U or long-range dispersion forces. Here r²SCAN relaxes each crystal first and searches its magnetic orders. HSEsol then relaxes it again on a coarser k-mesh, and its energy is corrected to the usual mesh by the change that r²SCAN shows between the two. In HSE06, where we tested it, that leaves an error of about 2 meV per atom in an insulator, and up to 20 in a metal. Where both functionals give a crystal no moments and a gap of over 0.15 eV, and r²SCAN shows that the coarser mesh displaces its structure, that is corrected in the same way.", "caveats": ["HSEsol keeps HSE06's screening length, which HSE06's authors chose partly by its agreement with 13 solids' measured band gaps."]}, "notes": ["HSEsol began from r²SCAN's result, and ran on a coarser k-mesh. Its energy is corrected to the usual mesh by the change that r²SCAN shows between the two, which in a metal leaves it uncertain by 5 to 20 meV per atom."], "structure": {"cell": {"a": 2.666, "c": 4.207}, "sites": [["Ru", "2c", "1/3", "2/3", 0.25]], "relaxed_in": "HSEsol", "starting_structure": "a measured one from the Crystallography Open Database", "before_relaxation": {"space_group": "P6_3/mmc", "cell": {"a": 2.706, "c": 4.282}, "sites": [["Ru", "2c", "1/3", "2/3", 0.25]]}}, "values": {"volume_Å3_per_atom": 12.95, "density_g_per_cm3": 12.96, "formation_energy_eV_per_atom": 0.0, "band_gap_eV": 0.0, "magnetic_order": "none"}, "measured": ["Measured at an unlisted temperature: a = 2.706 Å and c = 4.282 Å (Zapiski Vserossijskogo Mineralogicheskogo Obshchestva 127, 41, 1998; COD 9017842). The relaxed volume is 4.6% smaller."], "notes_on_the_results": {"notes": ["Relaxed Ru: space group P6_3/mmc, 2 atoms in the primitive cell, 12.95 Å³ per atom, 12.96 g/cm³", "Neighbours: Ru has 12 Ru (6 at 2.61 and 6 at 2.67 Å) [anticuboctahedron].", "Formation energy: 0.000 eV per atom, from hcp Ru (space group P6_3/mmc).", "Magnetism: no moments. No lower state with moments came from a search in r²SCAN, or from a start with high spins in HSEsol.", "r²SCAN had relaxed the crystal to 13.49 Å³ per atom.", "Band gap (HSEsol): none, so it is a metal."]}, "run_times": {"this_calculation": ["r²SCAN single point, 5 runs (2 atoms): from 4 s (486 k-points, spin-polarised) to 8 s (10,000 k-points) on 4 vCPUs (Intel Xeon), summing to 28 s.", "r²SCAN relaxation, 2 runs (2 atoms): 10 s (3,888 k-points, 5 steps) and 12 s (9,216 k-points, 4 steps) on 4 vCPUs (Intel Xeon).", "HSEsol single point, 3 runs (2 atoms, 2,025 k-points): from 33 s to 72 s (spin-polarised) on 16 vCPUs (AMD EPYC), summing to 2.6 min.", "HSEsol relaxation (2 atoms, 2,025 k-points, 5 steps): 2.0 min on 16 vCPUs (AMD EPYC).", "Together these used 78 vCPU-minutes."]}}